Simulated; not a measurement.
{"formula": "Mn4O7F", "space_group": "Cc", "property": "electric field gradients and quadrupole couplings", "method": {"name": "r²SCAN+U (U = 1.7 eV on Mn)", "program": "dft", "known_error": "In our tests on 74 crystals, none a known magnet or with a U, 83 quadrupole couplings lay typically 10% from the measured ones, but small ones can be far off, and in four salts with nearly degenerate d orbitals Fe's Mössbauer splittings were mostly 1.6 to 3 times too large."}, "notes": ["The gradients are for atoms at rest. Vzz is the tensor's principal value of largest size. A coupling is the size of eQVzz/h, for the isotope's tabulated quadrupole moment Q (Stone, IAEA, INDC(NDS)-0833, 2021). A site's number counts its element's sites in the structure's order.", "The gradients are those of the magnetic state, whose order, uneven filling of the orbitals or slight distortion can give a site a gradient or an asymmetry that the structure's symmetry forbids. Where it makes a site's atoms differ, the largest is given. An NQR line leaves out the hyperfine field of that order, which would split it.", "The remaining notes are on the crystal's structure and ground state.", "In our tests on oxides, the gap in r²SCAN with a U missed measured ones by 0.5 eV on average, and was about as often too wide as too narrow.", "r²SCAN+U can choose the wrong magnetic order, or give one to a crystal that really has none."], "caution": "Some of these results are doubtful; see the notes after them.", "values": {"sites": {"Mn1": {"Vzz_1e21_V_per_m2": -3.2, "asymmetry": 0.95, "Vzz_axis": "towards a neighbouring O", "isotope": "55Mn", "quadrupole_coupling_size_MHz": 25.5, "highest_NQR_line_MHz": 6.8}, "Mn2": {"Vzz_1e21_V_per_m2": 0.71, "asymmetry": 0.37, "Vzz_axis": "at 68° to its shortest bond (to O)", "isotope": "55Mn", "quadrupole_coupling_size_MHz": 5.7, "highest_NQR_line_MHz": 1.67}, "Mn3": {"Vzz_1e21_V_per_m2": -3.65, "asymmetry": 0.83, "Vzz_axis": "towards a neighbouring O", "isotope": "55Mn", "quadrupole_coupling_size_MHz": 29.1, "highest_NQR_line_MHz": 7.92}, "Mn4": {"Vzz_1e21_V_per_m2": 3.28, "asymmetry": 0.43, "Vzz_axis": "along its bonds to F and O", "isotope": "55Mn", "quadrupole_coupling_size_MHz": 26.2, "highest_NQR_line_MHz": 7.6}, "O1": {"Vzz_1e21_V_per_m2": -11.5, "asymmetry": 0.05, "isotope": "17O", "quadrupole_coupling_size_MHz": 7.09, "highest_NQR_line_MHz": 2.13}, "O2": {"Vzz_1e21_V_per_m2": -10.1, "asymmetry": 0.48, "isotope": "17O", "quadrupole_coupling_size_MHz": 6.27, "highest_NQR_line_MHz": 1.81}, "O3": {"Vzz_1e21_V_per_m2": -10.5, "asymmetry": 0.44, "isotope": "17O", "quadrupole_coupling_size_MHz": 6.52, "highest_NQR_line_MHz": 1.89}, "O4": {"Vzz_1e21_V_per_m2": -9.77, "asymmetry": 0.57, "isotope": "17O", "quadrupole_coupling_size_MHz": 6.05, "highest_NQR_line_MHz": 1.72}, "O5": {"Vzz_1e21_V_per_m2": -10.8, "asymmetry": 0.29, "isotope": "17O", "quadrupole_coupling_size_MHz": 6.66, "highest_NQR_line_MHz": 1.96}, "O6": {"Vzz_1e21_V_per_m2": -10.5, "asymmetry": 0.32, "isotope": "17O", "quadrupole_coupling_size_MHz": 6.51, "highest_NQR_line_MHz": 1.92}, "O7": {"Vzz_1e21_V_per_m2": -11.4, "asymmetry": 0.26, "isotope": "17O", "quadrupole_coupling_size_MHz": 7.07, "highest_NQR_line_MHz": 2.09}, "F": {"Vzz_1e21_V_per_m2": 10.7, "asymmetry": 0.78}}}, "structure": {"cell": {"a": 8.764, "b": 10.749, "c": 4.855, "beta": 91.23}, "sites": [["Mn", "4a", 0, 0.0667, 0], ["Mn", "4a", -0.0066, 0.4291, 0.5417], ["Mn", "4a", 0.2495, 0.3363, 0.0271], ["Mn", "4a", 0.2548, 0.1816, 0.5463], ["O", "4a", 0.1077, 0.4464, 0.2201], ["O", "4a", 0.1186, 0.0601, 0.6804], ["O", "4a", 0.1303, 0.3075, 0.7004], ["O", "4a", 0.3618, 0.1935, 0.8645], ["O", "4a", 0.3641, 0.308, 0.361], ["O", "4a", 0.3787, 0.0598, 0.3714], ["O", "4a", 0.3884, 0.4507, 0.8179], ["F", "4a", 0.1262, 0.1867, 0.2083]], "relaxed_in": "r²SCAN+U (U = 1.7 eV on Mn)", "starting_structure": "a calculated one from the Materials Project"}, "ground_state": {"method": "r²SCAN+U", "program": "dft", "energy_above_hull_meV_per_atom": 51, "magnetic_order": "ferrimagnetic", "kind_of_order_is_decided_in_this_method": false}, "notes_on_the_results": {"notes": ["By Löwdin's projections, Mn1's d orbitals hold 4.95 electrons, and dxy + dx²−y² − (dxz + dyz)/2 − dz² is −0.01, with z along the axis of Vzz; Mn3's d orbitals hold 4.98 electrons, and dxy + dx²−y² − (dxz + dyz)/2 − dz² is −0.31, with z along the axis of Vzz; Mn4's d orbitals hold 4.95 electrons, and dxy + dx²−y² − (dxz + dyz)/2 − dz² is +0.05, with z along the axis of Vzz. These counts move charge from anions to cations, so they compare only between sites with like neighbours, and to about 0.03 electron. A positive imbalance makes Vzz more positive, but uneven p orbitals, which aren't counted, often outweigh it.", "Where the asymmetry is near 1, Vzz's sign and axis say little.", "The remaining notes are on the crystal's structure and ground state.", "The magnetic order is undecided, since the lowest states are too close to rank with confidence.", "The electrons with a U may settle in several states, and this is the lowest that a search found in this cell."]}, "run_times": {"this_property": ["r²SCAN+U single point with electric field gradients (24 atoms, 432 k-points, spin-polarised): 85 s on 16 vCPUs (AMD EPYC).", "r²SCAN+U single point (24 atoms, 432 k-points, spin-polarised): 1.7 min on 16 vCPUs (AMD EPYC).", "Together these used 50 vCPU-minutes."]}}